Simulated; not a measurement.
{"formula": "Mn5Ge2", "space_group": "Ibam", "property": "surface energy and work function", "of": {"face": "(0 1 0)", "terminations": ["Mn, with Mn at 1.17 Å and Ge at 1.43 Å beneath it as cut", "Mn, with Ge at 0.27 Å beneath it as cut"]}, "method": {"name": "r²SCAN on a slab", "program": "dft", "known_error": "In our r²SCAN tests on four faces of Fe and Ni, work functions were 0.25 to 1.0 eV too low, and Fe's mean surface energy matched measurement; other magnets' are untested."}, "notes": ["Those differ slightly, which adds to the error of any difference between the runs, and can by itself fail a check.", "The slab was started in the crystal's magnetic order, and no other was tried at the face.", "The surface stress is rough: in our test on one face of a metal, it went from 0.8 to 1.9 N/m with the mesh and the thickness.", "The moments are sizes, for each element's outermost atoms, however deep those lie. Each is within a sphere whose radius is about 0.4 of its atom's shortest bond, so a change in that bond at the face changes the value by that alone.", "The cut breaks 23.7 Mn–Ge (2.61 to 2.62 Å) and 23.7 Mn–Mn (2.66 to 3.27 Å) bonds per nm², for the two new faces together.", "The slab's two sides differ, so its energy and stress are their means, and any pair of numbers is in the order of the terminations.", "The slab is bare and stoichiometric. A learned potential (PET-OMat) chose its cut and starting positions, from which r²SCAN relaxed it, with its middle held. A reconstruction may have been missed, and no other thickness was tried.", "The remaining notes are on the crystal's structure and ground state.", "r²SCAN can give a metal moments that are too large, or that the real one lacks, and can choose the wrong order.", "r²SCAN's large moments on Mn made several metals' volumes over 5% too large in our tests."], "caution": "The crystal's structure or ground state is in some doubt; see the notes after the results.", "structure": {"cell": {"a": 6.263, "b": 12.102, "c": 5.381}, "sites": [["Mn", "4a", 0, 0, 0.25], ["Mn", "8g", 0, 0.2314, 0.25], ["Mn", "8j", 0.1833, 0.4038, 0], ["Ge", "8j", 0.2244, 0.6185, 0]], "relaxed_in": "r²SCAN", "starting_structure": "a calculated one from the Materials Project", "slab": {"atoms": 28, "thickness_A": 12.1, "surface_cell": {"a": 5.38, "b": 6.26, "gamma": 90.0}}}, "values": {"mean_surface_energy_J_per_m2": 1.37, "work_function_eV": [4.06, 4.12], "mean_tensile_surface_stress_averaged_over_directions_N_per_m": 0.5, "outer_atoms_move_out_from_slab_middle_A": [{"Mn": 0.08}, {"Mn": -0.08}], "moment_within_spheres_of_topmost_atoms_μB": [{"Mn": 4.11}, {"Mn": 4.09}], "their_moment_within_spheres_in_the_crystal_μB": [{"Mn": 3.09}, {"Mn": 3.77}]}, "ground_state": {"method": "r²SCAN", "program": "dft", "energy_above_hull_meV_per_atom": 0, "magnetic_order": "ferrimagnetic"}, "notes_on_the_results": {"notes": ["Another cut of this face gives 1.36 J/m².", "The remaining notes are on the crystal's structure and ground state.", "Learned potentials relaxed some other structures of this formula and put them higher, and DFT didn't calculate them, so one may still be lower."]}, "run_times": {"this_property": ["The learned potential PET-OMat, first guess at the structure, which DFT may not use (14 atoms): 10 s on 4 vCPUs (Intel Xeon).", "The learned potential PET-OMat, screening and relaxations of candidate slabs, 3 runs (at most 96 atoms): from 91 s (1 face) to 4.8 min (14 faces) on 16 vCPUs, summing to 8.1 min.", "r²SCAN relaxation in a fixed cell, 4 runs (spin-polarised, cell with vacuum): from 70 s (28 atoms, 42 k-points, 5 steps) to 4.5 min (84 atoms, 18 k-points, 6 steps) on 16 vCPUs (AMD EPYC), summing to 11 min.", "r²SCAN single point, 7 runs (spin-polarised): from 65 s (14 atoms, 1,452 k-points) to 4.0 min (14 atoms, 1,188 k-points) on 16 vCPUs (AMD EPYC), summing to 14 min.", "r²SCAN single point (84 atoms, 36 k-points, spin-polarised, cell with vacuum): 20 min on 32 vCPUs (AMD EPYC).", "Together these used 19 vCPU-hours.", "These runs were for 4 cuts of its faces together."]}}